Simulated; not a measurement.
{"formula": "La3IrO7", "space_group": "Cmcm", "property": "altermagnetism and spin splitting", "method": {"name": "r²SCAN", "program": "dft", "known_error": "Its classing of a given order agreed with a second analysis for all 137 antiferromagnets in our tests, so it is as sure as the calculated order and structure."}, "notes": ["The values leave out spin–orbit coupling.", "The remaining notes are on the crystal's structure and ground state.", "The ground state's band edges weren't searched for again with spin–orbit coupling, so its gap with that may be too wide. The ground state's two gaps alone don't show whether spin–orbit coupling has inverted the bands.", "The magnetic orders were compared without spin–orbit coupling, which is strong on Ir, and can change which is lowest.", "r²SCAN can choose the wrong magnetic order, or give one to a crystal that really has none."], "caution": "The crystal's structure or ground state is in some doubt; see the notes after the results.", "structure": {"cell": {"a": 11.264, "b": 7.446, "c": 7.608}, "sites": [["La", "4a", 0, 0, 0], ["La", "8g", 0.2208, 0.3156, 0.25], ["Ir", "4b", 0, 0.5, 0], ["O", "4c", 0, 0.4112, 0.25], ["O", "8g", 0.1299, 0.031, 0.25], ["O", "16h", 0.1249, 0.3199, 0.542]], "relaxed_in": "r²SCAN", "starting_structure": "a calculated one from the Materials Project"}, "values": {"is_altermagnet": false, "largest_spin_moment_within_a_sphere_μB": 0.82, "best_other_order_less_best_altermagnet_meV_per_magnetic_atom": -2.2}, "ground_state": {"method": "r²SCAN", "program": "dft", "energy_above_hull_meV_per_atom": 0, "magnetic_order": "antiferromagnetic"}, "notes_on_the_results": {"notes": ["In the calculated order, spins are opposed in all of the Ir–Ir pairs at 3.80 Å. The real crystal's pattern can be another.", "It isn't an altermagnet, since a translation takes one spin's atoms to the other's, which makes the two spins' bands the same at every k-point. Of the orders that were searched, the best altermagnet lies 2.2 meV per Ir higher. That compares the best order of each sort on the structure and k-points of the search's rougher runs, and so leaves out what each gains by relaxing.", "The remaining notes are on the crystal's structure and ground state.", "Without a U, the gap in r²SCAN of a compound with moments on an open d shell can be several times too narrow.", "By the formula's charges, its Ir has four 5d electrons, and in an octahedron spin–orbit coupling usually leaves such an ion with no moment (J = 0). So the real crystal may well have no moments on Ir, and no order of them. In our tests K₂OsBr₆ and Ba₂YIrO₆ kept their moments even with the coupling, though both are really non-magnetic (Warzanowski et al., doi:10.1103/PhysRevB.108.125120, 2023; and Hammerath et al., arXiv:1707.06027, 2017)."]}}